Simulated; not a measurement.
{"formula": "YBiV2O8", "space_group": "I-4m2", "property": "infrared spectrum", "method": {"name": "r²SCAN, from the harmonic vibrations at Γ and the Born charges", "program": "dft", "known_error": "In our tests of r²SCAN on 200 measured infrared and Raman lines of 41 crystals, half of the frequencies were within 1.6% and nine in ten within 7%, soft ones worst, but no intensity was compared with a measurement."}, "notes": ["By symmetry, the optical modes are 4A1 + 2B1, seen in Raman spectra alone; 7B2 + 9E, seen in both Raman and infrared spectra; and 2A2, seen in neither.", "Only a few kinds of bond are examined in naming a mode's motion, so it may also stretch others.", "The lines are at their harmonic, transverse frequencies. Stability away from Γ wasn't calculated. Intensities are areas, averaged over directions and for a mole of the formula as it's written. A relative one has the largest as 100, and is null where symmetry forbids the line. Brackets give the direction of the field that is absorbed. Only the main shares of the kinetic energy are given.", "The values leave out spin–orbit coupling."], "values": {"infrared_active_lines": 16, "strongest_line_cm-1": 761, "its_intensity_km_per_mol": 6238, "total_intensity_km_per_mol": 14143, "highest_polar_longitudinal_frequency_cm-1": 947, "lines": [{"frequency_cm-1": 81, "symmetry": "A2", "relative_intensity": null, "raman_active": false, "kinetic_energy": "O 100%", "motion": "turns VO₄ groups"}, {"frequency_cm-1": 93, "symmetry": "E (⊥ c)", "relative_intensity": 6, "raman_active": true, "kinetic_energy": "Bi 57%"}, {"frequency_cm-1": 95, "symmetry": "B2 (∥ c)", "relative_intensity": 5, "raman_active": true, "kinetic_energy": "Bi 57%, Y 22%"}, {"frequency_cm-1": 136, "symmetry": "E (⊥ c)", "relative_intensity": 3, "raman_active": true, "kinetic_energy": "O 65%, V 31%", "motion": "shifts VO₄ groups"}, {"frequency_cm-1": 170, "symmetry": "A2", "relative_intensity": null, "raman_active": false, "kinetic_energy": "O 100%", "motion": "turns VO₄ groups"}, {"frequency_cm-1": 179, "symmetry": "E (⊥ c)", "relative_intensity": 13, "raman_active": true, "kinetic_energy": "Y 44%, O 39%, V 16%"}, {"frequency_cm-1": 192, "symmetry": "B2 (∥ c)", "relative_intensity": 21, "raman_active": true, "kinetic_energy": "O 42%, Y 40%, V 16%"}, {"frequency_cm-1": 206, "symmetry": "E (⊥ c)", "relative_intensity": 0, "raman_active": true, "kinetic_energy": "O 85%", "motion": "turns VO₄ groups"}, {"frequency_cm-1": 236, "symmetry": "B2 (∥ c)", "relative_intensity": 3, "raman_active": true, "kinetic_energy": "O 51%, V 30%, Y 19%", "motion": "shifts VO₄ groups"}, {"frequency_cm-1": 242, "symmetry": "E (⊥ c)", "relative_intensity": 4, "raman_active": true, "kinetic_energy": "O 69%, Y 17%", "motion": "stretches Bi–O and Y–O"}, {"frequency_cm-1": 260, "symmetry": "B1", "relative_intensity": null, "raman_active": true, "kinetic_energy": "O 100%", "motion": "bends VO₄ groups"}, {"frequency_cm-1": 293, "symmetry": "E (⊥ c)", "relative_intensity": 0, "raman_active": true, "kinetic_energy": "O 83%, V 16%", "motion": "bends VO₄ groups"}, {"frequency_cm-1": 337, "symmetry": "B1", "relative_intensity": null, "raman_active": true, "kinetic_energy": "O 100%", "motion": "bends VO₄ groups"}, {"frequency_cm-1": 367, "symmetry": "A1", "relative_intensity": null, "raman_active": true, "kinetic_energy": "O 100%", "motion": "bends VO₄ groups"}, {"frequency_cm-1": 374, "symmetry": "E (⊥ c)", "relative_intensity": 0, "raman_active": true, "kinetic_energy": "O 89%", "motion": "bends VO₄ groups"}, {"frequency_cm-1": 420, "symmetry": "B2 (∥ c)", "relative_intensity": 0, "raman_active": true, "kinetic_energy": "O 68%, V 30%", "motion": "bends VO₄ groups"}, {"frequency_cm-1": 438, "symmetry": "A1", "relative_intensity": null, "raman_active": true, "kinetic_energy": "O 100%", "motion": "bends VO₄ groups"}, {"frequency_cm-1": 466, "symmetry": "B2 (∥ c)", "relative_intensity": 0, "raman_active": true, "kinetic_energy": "O 73%, V 26%", "motion": "bends VO₄ groups"}, {"frequency_cm-1": 761, "symmetry": "E (⊥ c)", "relative_intensity": 100, "raman_active": true, "kinetic_energy": "O 64%, V 36%", "motion": "stretches V–O antisymmetrically"}, {"frequency_cm-1": 789, "symmetry": "B2 (∥ c)", "relative_intensity": 54, "raman_active": true, "kinetic_energy": "O 60%, V 39%", "motion": "stretches V–O antisymmetrically"}, {"frequency_cm-1": 806, "symmetry": "E (⊥ c)", "relative_intensity": 5, "raman_active": true, "kinetic_energy": "O 68%, V 32%", "motion": "stretches V–O antisymmetrically"}, {"frequency_cm-1": 817, "symmetry": "B2 (∥ c)", "relative_intensity": 12, "raman_active": true, "kinetic_energy": "O 66%, V 33%", "motion": "stretches V–O antisymmetrically"}, {"frequency_cm-1": 877, "symmetry": "A1", "relative_intensity": null, "raman_active": true, "kinetic_energy": "O 100%", "motion": "stretches V–O symmetrically"}, {"frequency_cm-1": 893, "symmetry": "A1", "relative_intensity": null, "raman_active": true, "kinetic_energy": "O 100%", "motion": "stretches V–O symmetrically"}]}, "structure": {"cell": {"a": 7.219, "c": 6.362}, "sites": [["Y", "2a", 0, 0, 0], ["Bi", "2c", 0, 0.5, 0.25], ["V", "2b", 0, 0, 0.5], ["V", "2d", 0, 0.5, 0.75], ["O", "8i", 0.1795, 0, 0.6749], ["O", "8i", 0.3148, 0, 0.0816]], "relaxed_in": "r²SCAN", "starting_structure": "a calculated one from the Materials Project"}, "ground_state": {"method": "r²SCAN", "program": "dft", "energy_above_hull_meV_per_atom": 5, "magnetic_order": "none"}, "notes_on_the_results": {"notes": ["The Born charges, as means over directions and each element's atoms, are 4.41 for Y, 5.70 for Bi, 3.96 for V and −2.25 for O. A line's dipole needn't follow from the mean Born charges, since their principal values run from 3.04 to 5.37 for V and from −4.80 to −0.69 for O.", "The remaining notes are on the crystal's structure and ground state.", "Without spin–orbit coupling, a wide gap in r²SCAN of an oxide of Bi is typically within about 10% of the measured edge of absorption."]}, "run_times": {"this_property": ["r²SCAN DFPT Γ-point phonons, permittivity and Born charges with their ground state (12 atoms, 4×4×4 k-mesh, further k-points of its own for the field's response): 25 s on 16 vCPUs (AMD EPYC)."]}}